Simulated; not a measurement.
{"material": "amorphous Ga₀.₉Al₀.₁O₁.₀₉N₀.₂₇ on GaN", "family": "amorphous insulators on GaN and silicon carbide", "design": {"channel": "GaN", "host": "Ga", "guest": "Al", "share": 0.1, "nitrogen": 0.2}, "what": "one periodic stack of amorphous Ga₀.₉Al₀.₁O₁.₀₉N₀.₂₇ and GaN(0001), with two interfaces", "formula": "Al6Ga171H18N137O69", "method": "Quenched from the melt with the learned potential PET-MAD, and partly relaxed in r²SCAN with the channel's inner planes held. The barriers use this stack's line-up, HSE06 edges for the channel, and dielectric-dependent PBE0 edges for the vibrating glass. The channel is two mirrored halves, whose backs are capped with hydrogen and face each other across a gap.", "check_against_measurements": {"summary": "Barriers for holes were compared with 18 photoemission values from three groups, mostly of simple oxides on GaN. A change of insulator within one group's values was 0.63 eV off, against 1.03 eV for predicting no change, but among the metal oxides alone it was hardly better than predicting no change. Barriers for electrons failed the same check (1.6 eV off, no better than no change), and oxynitrides, the interface's own dipole and the other properties are unchecked.", "properties": {"barrier for holes": {"bar": "missed, with an error in a change of 0.63 eV, where 0.5 was allowed and predicting no change gives 1.03", "least_change_taken_as_resolved": "0.65 eV"}}, "failed": {"barrier for electrons": "an error in a change of 1.63 eV, against a bar of 0.50 and 1.60 for predicting no change"}}, "known_limit": "Against 12 measured cases on GaN and SiC, ten of this method's conduction edges were within about 0.8 eV, as often high as low. MgO's was about 3 eV too low, and that of an oxide of Al and Ti 1.5 eV too high. So a change in the barrier for electrons between insulators was no better than predicting none.", "caveats": ["By our own rule, a cell is partly crystallised if its cations' strongest Bragg peak is over half a perfect crystal's. Glassy ones have 0.15 to 0.4 of it, and some lie between.", "The hybrid's gaps of these glasses can miss those of real films by about 2 eV either way. Silica's is 9.9 eV against a measured 8.9 (Afanas'ev and Stesmans, 2000), and MgO's barriers on GaN are 2.3 eV for holes and 0.1 for electrons, against a measured 1.2 and 2.8 (Supardan and colleagues, 2019)."], "against_photoemission": "This very pair wasn't compared. In the check's Ga₂O₃ on GaN, the insulator's conduction edge over the channel's valence edge is 0.38 eV below one group's measured value, and the barrier for holes is within 0.1 eV of one group's measured value. Nitrogen moves the valence edge, and this design may miss by another amount.", "quench_ps": 13.8, "partly_crystallised": false, "strongest_bragg_peak_of_the_cations": 0.305, "barriers_ev": {"electrons": 0.207, "holes": 0.694}, "r2scan_gap_at_one_k_point_ev": 1.616, "largest_force_left_ev_angstrom": 0.109, "structure_from_learned_potential": {"lattice_angstrom": [[9.567, 5.524, 0.0], [-9.567, 5.524, 0.0], [0.0, 0.0, 47.183]], "sites_fractional": [["Ga", 0.0019, 0.5021, 0.5953], ["Ga", 0.1718, 0.8408, 0.597], ["Ga", 0.9987, 0.0021, 0.5924], ["Ga", 0.166, 0.3353, 0.5927], ["Ga", 0.3344, 0.672, 0.594], ["Ga", 0.3343, 0.1705, 0.5966], ["Ga", 0.5037, 0.5032, 0.5949], ["Ga", 0.6646, 0.8351, 0.5956], ["Ga", 0.5002, 0.0024, 0.5942], ["Ga", 0.6703, 0.338, 0.5945], ["Ga", 0.8334, 0.6707, 0.5953], ["Ga", 0.8359, 0.1685, 0.5931], ["N", 0.166, 0.6711, 0.582], ["N", 0.3352, 0.0051, 0.5812], ["N", 0.1684, 0.1687, 0.5806], ["N", 0.3359, 0.5039, 0.5814], ["N", 0.5001, 0.8366, 0.5805], ["N", 0.5019, 0.3355, 0.5815], ["N", 0.6672, 0.6698, 0.5809], ["N", 0.831, 0.0002, 0.5801], ["N", 0.6684, 0.1701, 0.5813], ["N", 0.8365, 0.5047, 0.5817], ["N", 0.0028, 0.8346, 0.5817], ["N", 1.0, 0.3365, 0.5801], ["Ga", 0.1664, 0.6677, 0.5402], ["Ga", 0.3332, 0.0007, 0.5401], ["Ga", 0.1676, 0.1668, 0.5395], ["Ga", 0.3343, 0.5009, 0.5398], ["Ga", 0.5005, 0.8339, 0.5396], ["Ga", 0.4998, 0.3332, 0.5401], ["Ga", 0.6667, 0.6672, 0.5399], ["Ga", 0.8325, 0.9994, 0.5392], ["Ga", 0.6666, 0.167, 0.5397], ["Ga", 0.8339, 0.5008, 0.54], ["Ga", 0.0008, 0.8328, 0.5401], ["Ga", 0.9999, 0.3339, 0.5392], ["N", 0.0, 0.5, 0.526], ["N", 0.1667, 0.8333, 0.526], ["N", 0.0, 0.0, 0.526], ["N", 0.1667, 0.3333, 0.526], ["N", 0.3333, 0.6667, 0.526], ["N", 0.3333, 0.1667, 0.526], ["N", 0.5, 0.5, 0.526], ["N", 0.6667, 0.8333, 0.526], ["N", 0.5, 0.0, 0.526], ["N", 0.6667, 0.3333, 0.526], ["N", 0.8333, 0.6667, 0.526], ["N", 0.8333, 0.1667, 0.526], ["Ga", 0.0, 0.5, 0.4846], ["Ga", 0.1667, 0.8333, 0.4846], ["Ga", 0.0, 0.0, 0.4846], ["Ga", 0.1667, 0.3333, 0.4846], ["Ga", 0.3333, 0.6667, 0.4846], ["Ga", 0.3333, 0.1667, 0.4846], ["Ga", 0.5, 0.5, 0.4846], ["Ga", 0.6667, 0.8333, 0.4846], ["Ga", 0.5, 0.0, 0.4846], ["Ga", 0.6667, 0.3333, 0.4846], ["Ga", 0.8333, 0.6667, 0.4846], ["Ga", 0.8333, 0.1667, 0.4846], ["N", 0.1667, 0.6667, 0.471], ["N", 0.3333, 1.0, 0.471], ["N", 0.1667, 0.1667, 0.471], ["N", 0.3333, 0.5, 0.471], ["N", 0.5, 0.8333, 0.471], ["N", 0.5, 0.3333, 0.471], ["N", 0.6667, 0.6667, 0.471], ["N", 0.8333, 1.0, 0.471], ["N", 0.6667, 0.1667, 0.471], ["N", 0.8333, 0.5, 0.471], ["N", 0.0, 0.8333, 0.471], ["N", 1.0, 0.3333, 0.471], ["Ga", 0.1667, 0.6667, 0.4295], ["Ga", 0.3333, 1.0, 0.4295], ["Ga", 0.1667, 0.1667, 0.4295], ["Ga", 0.3333, 0.5, 0.4295], ["Ga", 0.5, 0.8333, 0.4295], ["Ga", 0.5, 0.3333, 0.4295], ["Ga", 0.6667, 0.6667, 0.4295], ["Ga", 0.8333, 1.0, 0.4295], ["Ga", 0.6667, 0.1667, 0.4295], ["Ga", 0.8333, 0.5, 0.4295], ["Ga", 0.0, 0.8333, 0.4295], ["Ga", 1.0, 0.3333, 0.4295], ["N", 0.0, 0.5, 0.416], ["N", 0.1667, 0.8333, 0.416], ["N", 0.0, 0.0, 0.416], ["N", 0.1667, 0.3333, 0.416], ["N", 0.3333, 0.6667, 0.416], ["N", 0.3333, 0.1667, 0.416], ["N", 0.5, 0.5, 0.416], ["N", 0.6667, 0.8333, 0.416], ["N", 0.5, 0.0, 0.416], ["N", 0.6667, 0.3333, 0.416], ["N", 0.8333, 0.6667, 0.416], ["N", 0.8333, 0.1667, 0.416], ["Ga", 0.0, 0.5, 0.3745], ["Ga", 0.1667, 0.8333, 0.3745], ["Ga", 0.0, 0.0, 0.3745], ["Ga", 0.1667, 0.3333, 0.3745], ["Ga", 0.3333, 0.6667, 0.3745], ["Ga", 0.3333, 0.1667, 0.3745], ["Ga", 0.5, 0.5, 0.3745], ["Ga", 0.6667, 0.8333, 0.3745], ["Ga", 0.5, 0.0, 0.3745], ["Ga", 0.6667, 0.3333, 0.3745], ["Ga", 0.8333, 0.6667, 0.3745], ["Ga", 0.8333, 0.1667, 0.3745], ["N", 0.1667, 0.6667, 0.3609], ["N", 0.3333, 1.0, 0.3609], ["N", 0.1667, 0.1667, 0.3609], ["N", 0.3333, 0.5, 0.3609], ["N", 0.5, 0.8333, 0.3609], ["N", 0.5, 0.3333, 0.3609], ["N", 0.6667, 0.6667, 0.3609], ["N", 0.8333, 1.0, 0.3609], ["N", 0.6667, 0.1667, 0.3609], ["N", 0.8333, 0.5, 0.3609], ["N", 0.0, 0.8333, 0.3609], ["N", 1.0, 0.3333, 0.3609], ["H", 0.3333, 1.0, 0.3393], ["H", 0.1667, 0.1667, 0.3393], ["H", 0.3333, 0.5, 0.3393], ["H", 0.5, 0.8333, 0.3393], ["H", 0.6667, 0.6667, 0.3393], ["H", 0.6667, 0.1667, 0.3393], ["H", 0.8333, 0.5, 0.3393], ["H", 0.0, 0.8333, 0.3393], ["H", 1.0, 0.3333, 0.3393], ["Ga", 0.004, 0.4954, 0.0005], ["Ga", 0.1729, 0.832, 0.9995], ["Ga", 0.0108, 0.9982, 0.0039], ["Ga", 0.1755, 0.3363, 0.0002], ["Ga", 0.3383, 0.6676, 0.9996], ["Ga", 0.3367, 0.1652, 0.0009], ["Ga", 0.508, 0.5035, 0.0004], ["Ga", 0.6724, 0.8303, 0.002], ["Ga", 0.5059, 0.9948, 0.0009], ["Ga", 0.6701, 0.3278, 0.9977], ["Ga", 0.8399, 0.6629, 0.0011], ["Ga", 0.8445, 0.1666, 0.0002], ["N", 0.1705, 0.6647, 0.0134], ["N", 0.3397, 0.9993, 0.0135], ["N", 0.1746, 0.1706, 0.0145], ["N", 0.3408, 0.5022, 0.0135], ["N", 0.505, 0.8295, 0.0144], ["N", 0.5061, 0.3334, 0.0119], ["N", 0.673, 0.6647, 0.0148], ["N", 0.8405, 0.999, 0.0144], ["N", 0.6734, 0.1644, 0.0127], ["N", 0.8344, 0.4903, 0.0137], ["N", 0.0079, 0.8303, 0.015], ["N", 0.0075, 0.3322, 0.014], ["Ga", 0.1672, 0.6666, 0.0548], ["Ga", 0.3337, 0.9993, 0.055], ["Ga", 0.1681, 0.1682, 0.0557], ["Ga", 0.3344, 0.5007, 0.0549], ["Ga", 0.5003, 0.8325, 0.0554], ["Ga", 0.5016, 0.3338, 0.0545], ["Ga", 0.6675, 0.6663, 0.0555], ["Ga", 0.8338, 0.0002, 0.0556], ["Ga", 0.6677, 0.167, 0.0546], ["Ga", 0.8331, 0.498, 0.0549], ["Ga", 0.0009, 0.8321, 0.0557], ["Ga", 0.0009, 0.3334, 0.0552], ["N", 0.0, 0.5, 0.0686], ["N", 0.1667, 0.8333, 0.0686], ["N", 0.0, 0.0, 0.0686], ["N", 0.1667, 0.3333, 0.0686], ["N", 0.3333, 0.6667, 0.0686], ["N", 0.3333, 0.1667, 0.0686], ["N", 0.5, 0.5, 0.0686], ["N", 0.6667, 0.8333, 0.0686], ["N", 0.5, 0.0, 0.0686], ["N", 0.6667, 0.3333, 0.0686], ["N", 0.8333, 0.6667, 0.0686], ["N", 0.8333, 0.1667, 0.0686], ["Ga", 0.0, 0.5, 0.1101], ["Ga", 0.1667, 0.8333, 0.1101], ["Ga", 0.0, 0.0, 0.1101], ["Ga", 0.1667, 0.3333, 0.1101], ["Ga", 0.3333, 0.6667, 0.1101], ["Ga", 0.3333, 0.1667, 0.1101], ["Ga", 0.5, 0.5, 0.1101], ["Ga", 0.6667, 0.8333, 0.1101], ["Ga", 0.5, 0.0, 0.1101], ["Ga", 0.6667, 0.3333, 0.1101], ["Ga", 0.8333, 0.6667, 0.1101], ["Ga", 0.8333, 0.1667, 0.1101], ["N", 0.1667, 0.6667, 0.1237], ["N", 0.3333, 1.0, 0.1237], ["N", 0.1667, 0.1667, 0.1237], ["N", 0.3333, 0.5, 0.1237], ["N", 0.5, 0.8333, 0.1237], ["N", 0.5, 0.3333, 0.1237], ["N", 0.6667, 0.6667, 0.1237], ["N", 0.8333, 1.0, 0.1237], ["N", 0.6667, 0.1667, 0.1237], ["N", 0.8333, 0.5, 0.1237], ["N", 0.0, 0.8333, 0.1237], ["N", 1.0, 0.3333, 0.1237], ["Ga", 0.1667, 0.6667, 0.1651], ["Ga", 0.3333, 1.0, 0.1651], ["Ga", 0.1667, 0.1667, 0.1651], ["Ga", 0.3333, 0.5, 0.1651], ["Ga", 0.5, 0.8333, 0.1651], ["Ga", 0.5, 0.3333, 0.1651], ["Ga", 0.6667, 0.6667, 0.1651], ["Ga", 0.8333, 1.0, 0.1651], ["Ga", 0.6667, 0.1667, 0.1651], ["Ga", 0.8333, 0.5, 0.1651], ["Ga", 0.0, 0.8333, 0.1651], ["Ga", 1.0, 0.3333, 0.1651], ["N", 0.0, 0.5, 0.1787], ["N", 0.1667, 0.8333, 0.1787], ["N", 0.0, 0.0, 0.1787], ["N", 0.1667, 0.3333, 0.1787], ["N", 0.3333, 0.6667, 0.1787], ["N", 0.3333, 0.1667, 0.1787], ["N", 0.5, 0.5, 0.1787], ["N", 0.6667, 0.8333, 0.1787], ["N", 0.5, 0.0, 0.1787], ["N", 0.6667, 0.3333, 0.1787], ["N", 0.8333, 0.6667, 0.1787], ["N", 0.8333, 0.1667, 0.1787], ["Ga", 0.0, 0.5, 0.2202], ["Ga", 0.1667, 0.8333, 0.2202], ["Ga", 0.0, 0.0, 0.2202], ["Ga", 0.1667, 0.3333, 0.2202], ["Ga", 0.3333, 0.6667, 0.2202], ["Ga", 0.3333, 0.1667, 0.2202], ["Ga", 0.5, 0.5, 0.2202], ["Ga", 0.6667, 0.8333, 0.2202], ["Ga", 0.5, 0.0, 0.2202], ["Ga", 0.6667, 0.3333, 0.2202], ["Ga", 0.8333, 0.6667, 0.2202], ["Ga", 0.8333, 0.1667, 0.2202], ["N", 0.1667, 0.6667, 0.2337], ["N", 0.3333, 1.0, 0.2337], ["N", 0.1667, 0.1667, 0.2337], ["N", 0.3333, 0.5, 0.2337], ["N", 0.5, 0.8333, 0.2337], ["N", 0.5, 0.3333, 0.2337], ["N", 0.6667, 0.6667, 0.2337], ["N", 0.8333, 1.0, 0.2337], ["N", 0.6667, 0.1667, 0.2337], ["N", 0.8333, 0.5, 0.2337], ["N", 0.0, 0.8333, 0.2337], ["N", 1.0, 0.3333, 0.2337], ["H", 0.3333, 1.0, 0.2554], ["H", 0.1667, 0.1667, 0.2554], ["H", 0.3333, 0.5, 0.2554], ["H", 0.5, 0.8333, 0.2554], ["H", 0.6667, 0.6667, 0.2554], ["H", 0.6667, 0.1667, 0.2554], ["H", 0.8333, 0.5, 0.2554], ["H", 0.0, 0.8333, 0.2554], ["H", 1.0, 0.3333, 0.2554], ["O", 0.6899, 0.4908, 0.8151], ["O", 0.4112, 0.4793, 0.8084], ["Ga", 0.4857, 0.8322, 0.7209], ["N", 0.5346, 0.1963, 0.7371], ["O", 0.9451, 0.9074, 0.7794], ["O", 0.8414, 0.1673, 0.6329], ["Ga", 0.3413, 0.8592, 0.6592], ["Al", 0.9396, 0.9756, 0.7027], ["Ga", 0.7912, 0.0652, 0.8421], ["O", 0.348, 0.6787, 0.9599], ["O", 0.0345, 0.7188, 0.7807], ["O", 0.0007, 0.1336, 0.7235], ["O", 0.1759, 0.6923, 0.6767], ["Ga", 0.8646, 0.5512, 0.7944], ["Ga", 0.2144, 0.553, 0.8925], ["O", 0.003, 0.4889, 0.9607], ["Ga", 0.8447, 0.3551, 0.6575], ["Ga", 0.5517, 0.6449, 0.8847], ["O", 0.6318, 0.2652, 0.9574], ["Al", 0.5883, 0.5766, 0.8211], ["N", 0.0054, 0.8788, 0.6787], ["N", 0.313, 0.9202, 0.861], ["Ga", 0.6727, 0.6839, 0.7156], ["O", 0.987, 0.6802, 0.7235], ["N", 0.1751, 0.8296, 0.9584], ["Ga", 0.2327, 0.781, 0.7759], ["N", 0.5391, 0.5028, 0.8596], ["O", 0.1595, 0.0123, 0.9047], ["Ga", 0.4978, 0.6817, 0.6552], ["O", 0.5976, 0.9759, 0.8363], ["Ga", 0.1797, 0.2511, 0.7372], ["O", 0.9385, 0.4715, 0.8156], ["O", 0.6643, 0.5176, 0.7246], ["Ga", 0.3114, 0.3377, 0.6534], ["Ga", 0.7512, 0.979, 0.8967], ["O", 0.4759, 0.1975, 0.8503], ["Ga", 0.6744, 0.515, 0.6559], ["O", 0.3324, 0.6856, 0.6334], ["Al", 0.8293, 0.8385, 0.6525], ["N", 0.8598, 0.1582, 0.9592], ["Ga", 0.6767, 0.1224, 0.9449], ["N", 0.3837, 0.9635, 0.7922], ["Ga", 0.0162, 0.3379, 0.9419], ["O", 0.6752, 0.6802, 0.6765], ["Ga", 0.293, 0.559, 0.818], ["O", 0.2763, 0.7412, 0.9059], ["Ga", 0.1306, 0.4456, 0.7707], ["N", 0.3332, 0.18, 0.6374], ["O", 0.1036, 0.5883, 0.8652], ["Ga", 0.452, 0.8503, 0.8596], ["Ga", 0.2443, 0.2894, 0.8138], ["O", 0.842, 0.9998, 0.6754], ["O", 0.8425, 0.832, 0.728], ["N", 0.906, 0.0464, 0.8708], ["O", 0.1569, 0.3337, 0.6317], ["O", 0.0059, 0.4863, 0.6348], ["Ga", 0.4674, 0.2107, 0.9371], ["O", 0.5828, 0.826, 0.8847], ["Ga", 0.3531, 0.5231, 0.9441], ["Ga", 0.6178, 0.386, 0.8493], ["Ga", 0.1529, 0.0178, 0.6535], ["O", 0.683, 0.351, 0.6346], ["Ga", 0.9295, 0.4433, 0.8541], ["O", 0.9747, 0.7895, 0.8692], ["O", 0.182, 0.971, 0.7548], ["N", 0.1382, 0.3795, 0.8088], ["Ga", 0.0308, 0.2494, 0.873], ["O", 0.7828, 0.4591, 0.8712], ["Ga", 0.0224, 0.7168, 0.6831], ["Ga", 0.5149, 0.3372, 0.7175], ["Ga", 0.9286, 0.2775, 0.8072], ["O", 0.3391, 0.8451, 0.7406], ["Ga", 0.9777, 0.3002, 0.7161], ["Ga", 0.4972, 0.1809, 0.654], ["Ga", 0.3358, 0.5071, 0.7118], ["O", 0.2006, 0.8782, 0.6362], ["O", 0.192, 0.2099, 0.7738], ["N", 0.3739, 0.5274, 0.9042], ["Al", 0.1225, 0.0358, 0.7836], ["O", 0.3697, 0.6632, 0.8498], ["O", 0.6314, 0.8812, 0.778], ["Ga", 0.8299, 0.5021, 0.7214], ["O", 0.5437, 0.3456, 0.6784], ["Ga", 0.8395, 0.6292, 0.8891], ["Ga", 0.3702, 0.3773, 0.8809], ["Ga", 0.3665, 0.0818, 0.8853], ["Ga", 0.9861, 0.8065, 0.75], ["Ga", 0.1421, 0.7635, 0.8797], ["O", 0.7074, 0.7502, 0.8167], ["N", 0.1637, 0.421, 0.7327], ["O", 0.7, 0.6487, 0.9074], ["O", 0.409, 0.0345, 0.6827], ["Ga", 0.9999, 0.6531, 0.9476], ["O", 0.3175, 0.1557, 0.9613], ["Ga", 0.9884, 0.9481, 0.8859], ["N", 0.8973, 0.263, 0.8487], ["O", 0.5073, 0.5014, 0.6348], ["O", 0.2504, 0.6306, 0.7852], ["N", 0.8391, 0.6441, 0.9624], ["Ga", 0.5753, 0.9899, 0.7947], ["O", 0.9861, 0.9981, 0.6316], ["O", 0.2195, 0.0961, 0.8164], ["Al", 0.7819, 0.8923, 0.7931], ["O", 0.4991, 0.6694, 0.7259], ["O", 0.8166, 0.6785, 0.6344], ["Ga", 0.7393, 0.2705, 0.7589], ["O", 0.8703, 0.0668, 0.8081], ["O", 0.424, 0.264, 0.9026], ["O", 0.6866, 0.1747, 0.672], ["N", 0.6621, 0.8385, 0.6358], ["O", 0.5079, 0.0099, 0.634], ["O", 0.8488, 0.5189, 0.6792], ["O", 0.0266, 0.0084, 0.9643], ["O", 0.5163, 0.5344, 0.9606], ["O", 0.7942, 0.461, 0.7614], ["Ga", 0.677, 0.0089, 0.6523], ["O", 0.4808, 0.8273, 0.6796], ["Ga", 0.3518, 0.0405, 0.826], ["Ga", 0.9997, 0.1794, 0.6538], ["O", 0.6308, 0.0062, 0.7256], ["O", 0.9381, 0.3136, 0.7683], ["Ga", 0.7029, 0.6699, 0.9467], ["O", 0.1889, 0.3725, 0.9611], ["N", 0.0679, 0.3709, 0.9043], ["O", 0.9909, 0.3295, 0.6769], ["O", 0.7147, 0.8371, 0.9634], ["O", 0.6931, 0.0962, 0.9081], ["O", 0.4082, 0.0335, 0.9208], ["Ga", 0.582, 0.1134, 0.7051], ["Al", 0.8695, 0.9923, 0.9517], ["N", 0.3305, 0.5111, 0.6724], ["O", 0.3588, 0.3505, 0.7229], ["O", 0.1482, 0.1767, 0.674], ["O", 0.5173, 0.9704, 0.962], ["Ga", 0.3803, 0.0297, 0.752], ["O", 0.6917, 0.1818, 0.7931], ["O", 0.8632, 0.9265, 0.9182], ["Ga", 0.3461, 0.8428, 0.9402], ["Ga", 0.167, 0.9905, 0.944], ["Ga", 0.1758, 0.5363, 0.6559], ["O", 0.8191, 0.3196, 0.7211], ["O", 0.9947, 0.6568, 0.9094], ["O", 0.2126, 0.2827, 0.8586]]}, "structure_after_r2scan": {"lattice_angstrom": [[9.567, 5.524, 0.0], [-9.567, 5.524, 0.0], [0.0, 0.0, 47.183]], "sites_fractional": [["Ga", 0.9972, 0.5009, 0.5954], ["Ga", 0.1674, 0.8401, 0.5968], ["Ga", 0.9941, 0.0009, 0.5924], ["Ga", 0.1612, 0.3339, 0.5928], ["Ga", 0.3296, 0.671, 0.5941], ["Ga", 0.3292, 0.1696, 0.5964], ["Ga", 0.4992, 0.5026, 0.595], ["Ga", 0.6596, 0.8341, 0.5957], ["Ga", 0.4958, 0.0016, 0.5941], ["Ga", 0.6656, 0.3372, 0.5945], ["Ga", 0.8291, 0.67, 0.5955], ["Ga", 0.8317, 0.1679, 0.593], ["N", 0.1616, 0.6701, 0.582], ["N", 0.3312, 0.0046, 0.5812], ["N", 0.1637, 0.1677, 0.5805], ["N", 0.3314, 0.5029, 0.5815], ["N", 0.4955, 0.8357, 0.5805], ["N", 0.4978, 0.335, 0.5815], ["N", 0.6633, 0.6692, 0.5809], ["N", 0.8268, 0.9994, 0.5801], ["N", 0.6645, 0.1697, 0.5813], ["N", 0.8323, 0.5042, 0.5819], ["N", 0.9986, 0.8338, 0.5817], ["N", 0.9961, 0.3359, 0.5801], ["Ga", 0.1658, 0.6675, 0.5403], ["Ga", 0.3329, 0.0007, 0.5401], ["Ga", 0.1672, 0.1668, 0.5395], ["Ga", 0.3339, 0.5008, 0.5399], ["Ga", 0.5, 0.8338, 0.5396], ["Ga", 0.4994, 0.3332, 0.5401], ["Ga", 0.6664, 0.6672, 0.5399], ["Ga", 0.832, 0.9993, 0.5393], ["Ga", 0.6661, 0.167, 0.5398], ["Ga", 0.8336, 0.5009, 0.5402], ["Ga", 0.0002, 0.8327, 0.5401], ["Ga", 0.9996, 0.3339, 0.5392], ["N", 0.0, 0.5, 0.526], ["N", 0.1667, 0.8333, 0.526], ["N", 0.0, 0.0, 0.526], ["N", 0.1667, 0.3333, 0.526], ["N", 0.3333, 0.6667, 0.526], ["N", 0.3333, 0.1667, 0.526], ["N", 0.5, 0.5, 0.526], ["N", 0.6667, 0.8333, 0.526], ["N", 0.5, 0.0, 0.526], ["N", 0.6667, 0.3333, 0.526], ["N", 0.8333, 0.6667, 0.526], ["N", 0.8333, 0.1667, 0.526], ["Ga", 0.0, 0.5, 0.4846], ["Ga", 0.1667, 0.8333, 0.4846], ["Ga", 0.0, 0.0, 0.4846], ["Ga", 0.1667, 0.3333, 0.4846], ["Ga", 0.3333, 0.6667, 0.4846], ["Ga", 0.3333, 0.1667, 0.4846], ["Ga", 0.5, 0.5, 0.4846], ["Ga", 0.6667, 0.8333, 0.4846], ["Ga", 0.5, 0.0, 0.4846], ["Ga", 0.6667, 0.3333, 0.4846], ["Ga", 0.8333, 0.6667, 0.4846], ["Ga", 0.8333, 0.1667, 0.4846], ["N", 0.1667, 0.6667, 0.471], ["N", 0.3333, 1.0, 0.471], ["N", 0.1667, 0.1667, 0.471], ["N", 0.3333, 0.5, 0.471], ["N", 0.5, 0.8333, 0.471], ["N", 0.5, 0.3333, 0.471], ["N", 0.6667, 0.6667, 0.471], ["N", 0.8333, 1.0, 0.471], ["N", 0.6667, 0.1667, 0.471], ["N", 0.8333, 0.5, 0.471], ["N", 0.0, 0.8333, 0.471], ["N", 1.0, 0.3333, 0.471], ["Ga", 0.1667, 0.6667, 0.4295], ["Ga", 0.3333, 1.0, 0.4295], ["Ga", 0.1667, 0.1667, 0.4295], ["Ga", 0.3333, 0.5, 0.4295], ["Ga", 0.5, 0.8333, 0.4295], ["Ga", 0.5, 0.3333, 0.4295], ["Ga", 0.6667, 0.6667, 0.4295], ["Ga", 0.8333, 1.0, 0.4295], ["Ga", 0.6667, 0.1667, 0.4295], ["Ga", 0.8333, 0.5, 0.4295], ["Ga", 0.0, 0.8333, 0.4295], ["Ga", 1.0, 0.3333, 0.4295], ["N", 0.0, 0.5, 0.416], ["N", 0.1667, 0.8333, 0.416], ["N", 0.0, 0.0, 0.416], ["N", 0.1667, 0.3333, 0.416], ["N", 0.3333, 0.6667, 0.416], ["N", 0.3333, 0.1667, 0.416], ["N", 0.5, 0.5, 0.416], ["N", 0.6667, 0.8333, 0.416], ["N", 0.5, 0.0, 0.416], ["N", 0.6667, 0.3333, 0.416], ["N", 0.8333, 0.6667, 0.416], ["N", 0.8333, 0.1667, 0.416], ["Ga", 0.0, 0.5, 0.3745], ["Ga", 0.1667, 0.8333, 0.3745], ["Ga", 0.0, 0.0, 0.3745], ["Ga", 0.1667, 0.3333, 0.3745], ["Ga", 0.3333, 0.6667, 0.3745], ["Ga", 0.3333, 0.1667, 0.3745], ["Ga", 0.5, 0.5, 0.3745], ["Ga", 0.6667, 0.8333, 0.3745], ["Ga", 0.5, 0.0, 0.3745], ["Ga", 0.6667, 0.3333, 0.3745], ["Ga", 0.8333, 0.6667, 0.3745], ["Ga", 0.8333, 0.1667, 0.3745], ["N", 0.1667, 0.6667, 0.3609], ["N", 0.3333, 1.0, 0.3609], ["N", 0.1667, 0.1667, 0.3609], ["N", 0.3333, 0.5, 0.3609], ["N", 0.5, 0.8333, 0.3609], ["N", 0.5, 0.3333, 0.3609], ["N", 0.6667, 0.6667, 0.3609], ["N", 0.8333, 1.0, 0.3609], ["N", 0.6667, 0.1667, 0.3609], ["N", 0.8333, 0.5, 0.3609], ["N", 0.0, 0.8333, 0.3609], ["N", 1.0, 0.3333, 0.3609], ["H", 0.3333, 1.0, 0.3393], ["H", 0.1667, 0.1667, 0.3393], ["H", 0.3333, 0.5, 0.3393], ["H", 0.5, 0.8333, 0.3393], ["H", 0.6667, 0.6667, 0.3393], ["H", 0.6667, 0.1667, 0.3393], ["H", 0.8333, 0.5, 0.3393], ["H", 0.0, 0.8333, 0.3393], ["H", 1.0, 0.3333, 0.3393], ["Ga", 0.0003, 0.4948, 1.0], ["Ga", 0.1681, 0.8306, 0.9988], ["Ga", 0.0065, 0.9975, 0.0033], ["Ga", 0.1709, 0.3356, 0.9996], ["Ga", 0.3346, 0.6671, 0.999], ["Ga", 0.3324, 0.1639, 0.0004], ["Ga", 0.5032, 0.5029, 0.9999], ["Ga", 0.6681, 0.8295, 0.002], ["Ga", 0.501, 0.9936, 0.0004], ["Ga", 0.6654, 0.327, 0.9971], ["Ga", 0.8346, 0.6617, 0.0006], ["Ga", 0.8401, 0.1661, 0.9996], ["N", 0.1671, 0.6641, 0.0131], ["N", 0.3355, 0.9981, 0.0132], ["N", 0.1707, 0.1698, 0.0141], ["N", 0.3365, 0.5014, 0.0133], ["N", 0.5012, 0.829, 0.0142], ["N", 0.502, 0.3326, 0.0115], ["N", 0.6686, 0.6637, 0.0147], ["N", 0.8371, 0.9987, 0.0141], ["N", 0.6693, 0.1638, 0.0124], ["N", 0.831, 0.4898, 0.0133], ["N", 0.0036, 0.8297, 0.0146], ["N", 0.0036, 0.3315, 0.0137], ["Ga", 0.1668, 0.6665, 0.0546], ["Ga", 0.3333, 0.9992, 0.0548], ["Ga", 0.1677, 0.1681, 0.0554], ["Ga", 0.3339, 0.5007, 0.0548], ["Ga", 0.4997, 0.8324, 0.0553], ["Ga", 0.5012, 0.3337, 0.0543], ["Ga", 0.6671, 0.6662, 0.0555], ["Ga", 0.8336, 0.0003, 0.0554], ["Ga", 0.6673, 0.1669, 0.0544], ["Ga", 0.8327, 0.498, 0.0546], ["Ga", 0.0006, 0.8321, 0.0554], ["Ga", 0.0006, 0.3334, 0.055], ["N", 0.0, 0.5, 0.0686], ["N", 0.1667, 0.8333, 0.0686], ["N", 0.0, 0.0, 0.0686], ["N", 0.1667, 0.3333, 0.0686], ["N", 0.3333, 0.6667, 0.0686], ["N", 0.3333, 0.1667, 0.0686], ["N", 0.5, 0.5, 0.0686], ["N", 0.6667, 0.8333, 0.0686], ["N", 0.5, 0.0, 0.0686], ["N", 0.6667, 0.3333, 0.0686], ["N", 0.8333, 0.6667, 0.0686], ["N", 0.8333, 0.1667, 0.0686], ["Ga", 0.0, 0.5, 0.1101], ["Ga", 0.1667, 0.8333, 0.1101], ["Ga", 0.0, 0.0, 0.1101], ["Ga", 0.1667, 0.3333, 0.1101], ["Ga", 0.3333, 0.6667, 0.1101], ["Ga", 0.3333, 0.1667, 0.1101], ["Ga", 0.5, 0.5, 0.1101], ["Ga", 0.6667, 0.8333, 0.1101], ["Ga", 0.5, 0.0, 0.1101], ["Ga", 0.6667, 0.3333, 0.1101], ["Ga", 0.8333, 0.6667, 0.1101], ["Ga", 0.8333, 0.1667, 0.1101], ["N", 0.1667, 0.6667, 0.1237], ["N", 0.3333, 1.0, 0.1237], ["N", 0.1667, 0.1667, 0.1237], ["N", 0.3333, 0.5, 0.1237], ["N", 0.5, 0.8333, 0.1237], ["N", 0.5, 0.3333, 0.1237], ["N", 0.6667, 0.6667, 0.1237], ["N", 0.8333, 1.0, 0.1237], ["N", 0.6667, 0.1667, 0.1237], ["N", 0.8333, 0.5, 0.1237], ["N", 0.0, 0.8333, 0.1237], ["N", 1.0, 0.3333, 0.1237], ["Ga", 0.1667, 0.6667, 0.1651], ["Ga", 0.3333, 1.0, 0.1651], ["Ga", 0.1667, 0.1667, 0.1651], ["Ga", 0.3333, 0.5, 0.1651], ["Ga", 0.5, 0.8333, 0.1651], ["Ga", 0.5, 0.3333, 0.1651], ["Ga", 0.6667, 0.6667, 0.1651], ["Ga", 0.8333, 1.0, 0.1651], ["Ga", 0.6667, 0.1667, 0.1651], ["Ga", 0.8333, 0.5, 0.1651], ["Ga", 0.0, 0.8333, 0.1651], ["Ga", 1.0, 0.3333, 0.1651], ["N", 0.0, 0.5, 0.1787], ["N", 0.1667, 0.8333, 0.1787], ["N", 0.0, 0.0, 0.1787], ["N", 0.1667, 0.3333, 0.1787], ["N", 0.3333, 0.6667, 0.1787], ["N", 0.3333, 0.1667, 0.1787], ["N", 0.5, 0.5, 0.1787], ["N", 0.6667, 0.8333, 0.1787], ["N", 0.5, 0.0, 0.1787], ["N", 0.6667, 0.3333, 0.1787], ["N", 0.8333, 0.6667, 0.1787], ["N", 0.8333, 0.1667, 0.1787], ["Ga", 0.0, 0.5, 0.2202], ["Ga", 0.1667, 0.8333, 0.2202], ["Ga", 0.0, 0.0, 0.2202], ["Ga", 0.1667, 0.3333, 0.2202], ["Ga", 0.3333, 0.6667, 0.2202], ["Ga", 0.3333, 0.1667, 0.2202], ["Ga", 0.5, 0.5, 0.2202], ["Ga", 0.6667, 0.8333, 0.2202], ["Ga", 0.5, 0.0, 0.2202], ["Ga", 0.6667, 0.3333, 0.2202], ["Ga", 0.8333, 0.6667, 0.2202], ["Ga", 0.8333, 0.1667, 0.2202], ["N", 0.1667, 0.6667, 0.2337], ["N", 0.3333, 1.0, 0.2337], ["N", 0.1667, 0.1667, 0.2337], ["N", 0.3333, 0.5, 0.2337], ["N", 0.5, 0.8333, 0.2337], ["N", 0.5, 0.3333, 0.2337], ["N", 0.6667, 0.6667, 0.2337], ["N", 0.8333, 1.0, 0.2337], ["N", 0.6667, 0.1667, 0.2337], ["N", 0.8333, 0.5, 0.2337], ["N", 0.0, 0.8333, 0.2337], ["N", 1.0, 0.3333, 0.2337], ["H", 0.3333, 1.0, 0.2554], ["H", 0.1667, 0.1667, 0.2554], ["H", 0.3333, 0.5, 0.2554], ["H", 0.5, 0.8333, 0.2554], ["H", 0.6667, 0.6667, 0.2554], ["H", 0.6667, 0.1667, 0.2554], ["H", 0.8333, 0.5, 0.2554], ["H", 0.0, 0.8333, 0.2554], ["H", 1.0, 0.3333, 0.2554], ["O", 0.665, 0.4819, 0.8147], ["O", 0.3849, 0.4707, 0.8088], ["Ga", 0.467, 0.8268, 0.7216], ["N", 0.5143, 0.1892, 0.7367], ["O", 0.9212, 0.9003, 0.7795], ["O", 0.832, 0.1659, 0.6327], ["Ga", 0.3284, 0.8565, 0.6594], ["Al", 0.9248, 0.972, 0.7029], ["Ga", 0.7668, 0.057, 0.8422], ["O", 0.3388, 0.6769, 0.9593], ["O", 0.0133, 0.7121, 0.7808], ["O", 0.9846, 0.13, 0.7234], ["O", 0.16, 0.6892, 0.6765], ["Ga", 0.842, 0.5451, 0.7947], ["Ga", 0.2014, 0.5503, 0.8906], ["O", 0.9941, 0.487, 0.9602], ["Ga", 0.8324, 0.3535, 0.658], ["Ga", 0.5335, 0.6361, 0.8848], ["O", 0.6219, 0.262, 0.9566], ["Al", 0.5632, 0.5673, 0.8207], ["N", 0.9918, 0.8762, 0.6787], ["N", 0.2909, 0.9125, 0.8604], ["Ga", 0.6548, 0.6802, 0.7156], ["O", 0.9685, 0.6755, 0.7236], ["N", 0.1643, 0.8256, 0.9577], ["Ga", 0.212, 0.775, 0.7765], ["N", 0.5169, 0.495, 0.8592], ["O", 0.1425, 0.0036, 0.904], ["Ga", 0.4858, 0.6808, 0.6558], ["O", 0.5723, 0.9654, 0.8365], ["Ga", 0.1618, 0.2475, 0.7379], ["O", 0.9131, 0.4619, 0.8156], ["O", 0.6452, 0.5131, 0.724], ["Ga", 0.2991, 0.3339, 0.6539], ["Ga", 0.7328, 0.9689, 0.8967], ["O", 0.4536, 0.19, 0.8498], ["Ga", 0.6619, 0.5136, 0.6563], ["O", 0.3215, 0.6839, 0.6333], ["Al", 0.8184, 0.8365, 0.6526], ["N", 0.8514, 0.1565, 0.9584], ["Ga", 0.6671, 0.1193, 0.9446], ["N", 0.3615, 0.9582, 0.792], ["Ga", 0.0068, 0.3365, 0.9411], ["O", 0.6625, 0.6787, 0.6766], ["Ga", 0.2658, 0.5489, 0.819], ["O", 0.2623, 0.7367, 0.9051], ["Ga", 0.1082, 0.4393, 0.7711], ["N", 0.3224, 0.1778, 0.637], ["O", 0.0814, 0.5827, 0.8646], ["Ga", 0.4285, 0.8406, 0.8606], ["Ga", 0.219, 0.281, 0.8144], ["O", 0.8312, 0.9987, 0.6751], ["O", 0.8255, 0.8276, 0.7276], ["N", 0.885, 0.0379, 0.8702], ["O", 0.1455, 0.3281, 0.6317], ["O", 0.9952, 0.4824, 0.6349], ["Ga", 0.4558, 0.2052, 0.9364], ["O", 0.5646, 0.8172, 0.8842], ["Ga", 0.3421, 0.5204, 0.9436], ["Ga", 0.596, 0.3794, 0.8492], ["Ga", 0.141, 0.0149, 0.6537], ["O", 0.6729, 0.3497, 0.6346], ["Ga", 0.9075, 0.435, 0.8541], ["O", 0.9535, 0.7829, 0.8682], ["O", 0.159, 0.9661, 0.7546], ["N", 0.112, 0.37, 0.8088], ["Ga", 0.0091, 0.2419, 0.8725], ["O", 0.7621, 0.454, 0.8708], ["Ga", 0.0063, 0.713, 0.6836], ["Ga", 0.4963, 0.3321, 0.7175], ["Ga", 0.9026, 0.2697, 0.807], ["O", 0.3188, 0.8392, 0.7409], ["Ga", 0.9581, 0.2954, 0.7169], ["Ga", 0.4855, 0.1795, 0.6541], ["Ga", 0.3178, 0.5018, 0.7119], ["O", 0.1916, 0.8771, 0.6358], ["O", 0.1706, 0.2036, 0.7745], ["N", 0.3567, 0.5207, 0.9039], ["Al", 0.0986, 0.0284, 0.7839], ["O", 0.3411, 0.6498, 0.8516], ["O", 0.6081, 0.8774, 0.7772], ["Ga", 0.8107, 0.4983, 0.7216], ["O", 0.5279, 0.3427, 0.6784], ["Ga", 0.8222, 0.6238, 0.8888], ["Ga", 0.3493, 0.3688, 0.881], ["Ga", 0.3458, 0.0739, 0.8849], ["Ga", 0.9665, 0.8012, 0.7503], ["Ga", 0.1225, 0.7579, 0.8792], ["O", 0.6795, 0.7407, 0.8154], ["N", 0.1454, 0.4162, 0.7331], ["O", 0.6833, 0.6428, 0.9072], ["O", 0.3945, 0.0309, 0.6822], ["Ga", 0.9892, 0.6499, 0.9471], ["O", 0.3076, 0.1505, 0.9609], ["Ga", 0.9704, 0.9421, 0.8853], ["N", 0.8734, 0.2542, 0.8486], ["O", 0.4986, 0.5005, 0.6346], ["O", 0.2267, 0.6238, 0.7863], ["N", 0.8285, 0.6414, 0.9618], ["Ga", 0.5524, 0.9841, 0.795], ["O", 0.9767, 0.9943, 0.6314], ["O", 0.1944, 0.086, 0.8167], ["Al", 0.7573, 0.8858, 0.7926], ["O", 0.4811, 0.6642, 0.7259], ["O", 0.8056, 0.677, 0.6344], ["Ga", 0.7159, 0.2655, 0.7589], ["O", 0.8443, 0.0595, 0.8079], ["O", 0.406, 0.257, 0.9024], ["O", 0.6729, 0.1726, 0.6721], ["N", 0.6515, 0.8372, 0.6359], ["O", 0.4992, 0.0078, 0.6337], ["O", 0.8335, 0.5164, 0.6792], ["O", 0.0166, 0.0042, 0.9636], ["O", 0.5069, 0.5346, 0.9603], ["O", 0.7726, 0.4564, 0.7615], ["Ga", 0.6682, 0.0089, 0.6521], ["O", 0.4619, 0.8198, 0.6801], ["Ga", 0.3287, 0.033, 0.826], ["Ga", 0.9885, 0.1784, 0.6545], ["O", 0.6145, 0.0003, 0.7249], ["O", 0.9158, 0.3073, 0.7678], ["Ga", 0.6926, 0.6691, 0.9464], ["O", 0.1791, 0.3704, 0.9606], ["N", 0.0516, 0.3685, 0.9031], ["O", 0.9749, 0.3251, 0.6776], ["O", 0.7047, 0.8359, 0.9632], ["O", 0.6766, 0.088, 0.9079], ["O", 0.3927, 0.0274, 0.9201], ["Ga", 0.5653, 0.1085, 0.7051], ["Al", 0.8598, 0.9897, 0.9513], ["N", 0.3172, 0.5078, 0.6724], ["O", 0.3396, 0.3444, 0.7229], ["O", 0.1371, 0.1741, 0.6741], ["O", 0.5061, 0.9684, 0.9615], ["Ga", 0.3585, 0.0238, 0.752], ["O", 0.6705, 0.1761, 0.793], ["O", 0.8484, 0.9198, 0.9179], ["Ga", 0.3336, 0.8384, 0.9395], ["Ga", 0.1567, 0.9865, 0.9433], ["Ga", 0.165, 0.5366, 0.6564], ["O", 0.7992, 0.3159, 0.721], ["O", 0.9793, 0.6547, 0.9089], ["O", 0.1913, 0.2758, 0.8585]]}, "definitions": "The barrier for holes is the channel's valence edge less the insulator's, and that for electrons is the insulator's conduction edge less the channel's. By our own rule, the glass's valence edge passes over one filled level for every 20 anions, which in oxides usually puts it 0.2 to 0.7 eV under the highest, and with nitrogen can put it further. Its conduction edge passes over up to as many empty levels that are spread over fewer than ten atoms.", "run_times": ["r²SCAN and HSE06 on the channel's crystal (4 atoms): 11 s on 16 vCPUs (Intel Xeon).", "melt, quench and vibrations of the glass with PET-MAD, 6 runs (123 atoms): 2,472 to 3,175 s each on 4 vCPUs (AMD EPYC).", "r²SCAN relaxation of the glass in the DFT code, 6 runs (123 atoms): 132 to 253 s each on 16 vCPUs (AMD EPYC, Intel Xeon).", "levels of the glass in the DFT code, once with HSE06 and twice with dielectric-dependent PBE0, 6 runs (123 atoms): 309 to 691 s each on 16 vCPUs (AMD EPYC, Intel Xeon).", "melt and quench of the insulator on the channel with PET-MAD, 10 runs (311 atoms): 1,195 to 1,805 s each on 16 vCPUs (AMD EPYC, Intel Xeon).", "r²SCAN relaxation of the stack in the DFT code, 10 runs (401 atoms): 343 to 696 s each on 16 vCPUs (AMD EPYC, Intel Xeon)."]}